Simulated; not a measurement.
{"formula": "Ca2Cu7In12", "space_group": "P-3", "property": "plasma frequency and Fermi velocity", "method": {"name": "r²SCAN", "program": "The DFT code and BoltzTraP2 26.3.1", "known_error": "In our tests on 28 metals, its plasma frequencies missed the measured ones by 13% in the median and were mostly too high, most of all in the magnets Fe and FeSn, at 1.7 and 2.6 times the measured."}, "notes": ["BoltzTraP2 interpolated the bands from 1786 irreducible k-points. The sums over the Fermi surface are at 300 K, without spin–orbit coupling. The plasma frequency is Drude's, unscreened. All electrons are taken to have one mean free path λ, which isn't calculated. Correlations that make electrons heavier are left out."], "structure": {"cell": {"a": 10.856, "c": 4.244}, "sites": [["Ca", "2d", "1/3", "2/3", 0.2385], ["Cu", "1a", 0, 0, 0], ["Cu", "6g", 0.1242, 0.4134, 0.7426], ["In", "6g", 0.0585, 0.6165, 0.7493], ["In", "6g", 0.1151, 0.8518, 0.2476]], "relaxed_in": "r²SCAN", "starting_structure": "a calculated one from the Alexandria database"}, "values": {"plasma_frequency_eV": 4.43, "rms_fermi_velocity_1e5_m_per_s": 6.84, "resistivity_times_mean_free_path_1e-16_ohm_m2": 18.4, "lowest_plasma_frequency_eV": 3.98, "highest_plasma_frequency_eV": 5.22, "resistivity_times_mean_free_path_along_best_axis_1e-16_ohm_m2": 13.8, "resistivity_times_mean_free_path_along_worst_axis_1e-16_ohm_m2": 22.1}, "ground_state": {"method": "r²SCAN", "program": "dft", "energy_above_hull_meV_per_atom": 73, "magnetic_order": "none"}, "notes_on_the_results": {"notes": ["The plasma frequency is 3.98 eV in the ab plane and 5.22 along c, with a root mean square of 4.43. On their own k-mesh, these sums have 0.33 states per eV and atom at the Fermi level.", "The resistivity times λ is 22.1 × 10⁻¹⁶ Ω m² in the ab plane and 13.8 along c, with a harmonic mean of 18.4."]}, "run_times": {"this_property": ["r²SCAN single point with band energies, 11 runs (21 atoms, 144 k-points): from 15 s (bands at 38 k-points) to 4.4 min (bands at 595 k-points) on 16 vCPUs, summing to 23 min.", "BoltzTraP2, band interpolation and Boltzmann transport, 5 runs (21 atoms): from 7 s (13 bands, 38 irreducible k-points) to 29 s (13 bands, 1,786 irreducible k-points) on 4 vCPUs (AMD EPYC), summing to 60 s.", "Together these used 6.2 vCPU-hours."]}}